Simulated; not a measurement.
{"material": "amorphous Pr₀.₆Al₀.₄O₁.₅ on Si", "family": "amorphous insulators on silicon, germanium and other cubic channels", "design": {"channel": "Si", "host": "Pr", "guest": "Al", "share": 0.4, "nitrogen": 0}, "what": "one periodic stack of amorphous Pr₀.₆Al₀.₄O₁.₅ and Si(001), with two interfaces", "formula": "Al18Pr28O85Si88", "method": "A stack is periodic, with two abrupt interfaces on Si(001), and has no native oxide, interlayer, hydrogen or fixed charge. The insulator has just enough extra anions to take the electrons of the faces' cut bonds. The insulator was melted and quenched between the faces by the learned potential PET-MAD, with every mass set to 25 u, under restraints that keep the channel whole, its back bonds free of anions, the anions apart and the film unpolarised. Then r²SCAN relaxed it for up to about eight steps at one k-point, with the channel's inner planes held, and lined up the two sides by the potentials at their atoms. The insulator's edges are medians over 6 cells of the glass alone, which PET-MAD quenched and r²SCAN relaxed. They are from PBE0 with 1/ε∞ of exact exchange, in one snapshot of PET-MAD's zero-point and 300 K vibrations. The channel's edges are HSE06's at r²SCAN's lattice, with the valence edge raised as spin–orbit coupling raises r²SCAN's. The code is our DFT code, but for the channel's lattice and spin–orbit shift and the glass's ε∞, which are VASP's.", "check_against_measurements": {"summary": "This method failed its check, against internal photoemission from one group on 12 channels and photoemission from seven groups on silicon. Between channels, a change in the insulator's conduction edge over the channel's valence edge was 0.68 eV off (root mean square), where 0.5 was allowed and predicting no change gives 0.70. A change of insulator was 0.69 eV off for electrons, against 0.64, and 0.87 for holes, against 0.92. Without silica, both were about twice as far off as predicting no change. Against internal photoemission, the conduction edges of insulators other than silica lay 0.5 eV too low on silicon, on average, and 0.5 eV too high on germanium. Barriers for holes were 0.7 eV too high on average, and Al₂O₃'s and HfO₂'s on silicon 0.9 to 2.3 eV too high. Nine of the alloy channels weren't compared, SiGe among them. The channel's gap, which the barrier for electrons subtracts, is unchecked, as are the density, the permittivity and the bonds.", "properties": {}}, "known_limit": "Where our DFT code holds a lanthanide's 4f shell in the core, it uses pslibrary's PAW files with an added f projector. That projector was set by agreement with VASP, so a repeat in VASP isn't wholly independent.", "caveats": ["The potential feels no long-range field, and it sets where the ions near the interface end up, and so the interface's dipole. Melting eight pairs again in r²SCAN moved their mean barriers by up to 0.7 eV, and the standard errors leave that out.", "A stack has a gap if r²SCAN gives it over 0.3 eV at its one k-point. The others are averaged in, and the mean is unsound if they are the majority.", "The learned potential treated Pr as La. DFT has Pr with its 4f shell in the core, so the edges leave out any 4f levels.", "By our own rule, a cell is partly crystallised if its cations' strongest Bragg peak is over half a perfect crystal's. Glassy ones have 0.15 to 0.4 of it, and some lie between.", "The hybrid's gaps of these glasses can miss those of real films by about 2 eV either way. Silica's is 9.9 eV against a measured 8.9 (Afanas'ev and Stesmans, 2000)."], "this_stack": {"electron_barrier_ev": 1.69, "hole_barrier_ev": 2.946, "r2scan_gap_at_one_k_point_ev": 1.124}, "mean_of_all_stacks": {"electron_barrier_ev": 1.783, "hole_barrier_ev": 2.85, "percent_with_a_gap": 100.0}, "partly_crystallised": false, "strongest_bragg_peak_of_the_cations": 0.228, "mean_atom_of_the_channel_faces": {"bonds_to_insulator_anions": 2.0, "bonds_to_insulator_cations": 0.0, "bonds_along_the_face": 0.0, "share_with_under_four_bonds": 0.0}, "largest_force_left_ev_angstrom": 0.09, "quench_ps": 14.1, "structure_from_learned_potential": {"lattice_angstrom": [[10.88, 0.0, 0.0], [0.0, 10.88, 0.0], [0.0, 0.0, 32.059]], "sites_fractional": [["Si", 0.9904, 0.9739, 0.4254], ["Si", 0.2674, 0.2797, 0.4262], ["Si", 0.0117, 0.5336, 0.4241], ["Si", 0.2291, 0.7353, 0.4236], ["Si", 0.5104, 0.0308, 0.4247], ["Si", 0.7368, 0.2194, 0.426], ["Si", 0.4922, 0.479, 0.4248], ["Si", 0.7662, 0.7707, 0.4278], ["Si", 0.119, 0.3805, 0.3848], ["Si", 0.3714, 0.1354, 0.3821], ["Si", 0.1283, 0.8757, 0.3803], ["Si", 0.381, 0.6271, 0.3845], ["Si", 0.6346, 0.3712, 0.3838], ["Si", 0.8788, 0.1172, 0.3837], ["Si", 0.6237, 0.8813, 0.3855], ["Si", 0.8685, 0.6324, 0.3817], ["Si", 0.0001, 0.2499, 0.3415], ["Si", 0.2521, 0.0041, 0.3397], ["Si", 0.9993, 0.7515, 0.3388], ["Si", 0.2507, 0.5015, 0.341], ["Si", 0.503, 0.2529, 0.3397], ["Si", 0.7499, 0.9987, 0.3401], ["Si", 0.5028, 0.7531, 0.3414], ["Si", 0.7505, 0.5008, 0.3401], ["Si", 0.125, 0.125, 0.2969], ["Si", 0.375, 0.375, 0.2969], ["Si", 0.125, 0.625, 0.2969], ["Si", 0.375, 0.875, 0.2969], ["Si", 0.625, 0.125, 0.2969], ["Si", 0.875, 0.375, 0.2969], ["Si", 0.625, 0.625, 0.2969], ["Si", 0.875, 0.875, 0.2969], ["Si", 0.0, 0.0, 0.2545], ["Si", 0.25, 0.25, 0.2545], ["Si", 0.0, 0.5, 0.2545], ["Si", 0.25, 0.75, 0.2545], ["Si", 0.5, 0.0, 0.2545], ["Si", 0.75, 0.25, 0.2545], ["Si", 0.5, 0.5, 0.2545], ["Si", 0.75, 0.75, 0.2545], ["Si", 0.125, 0.375, 0.2121], ["Si", 0.375, 0.125, 0.2121], ["Si", 0.125, 0.875, 0.2121], ["Si", 0.375, 0.625, 0.2121], ["Si", 0.625, 0.375, 0.2121], ["Si", 0.875, 0.125, 0.2121], ["Si", 0.625, 0.875, 0.2121], ["Si", 0.875, 0.625, 0.2121], ["Si", 0.0, 0.25, 0.1697], ["Si", 0.25, 0.0, 0.1697], ["Si", 0.0, 0.75, 0.1697], ["Si", 0.25, 0.5, 0.1697], ["Si", 0.5, 0.25, 0.1697], ["Si", 0.75, 0.0, 0.1697], ["Si", 0.5, 0.75, 0.1697], ["Si", 0.75, 0.5, 0.1697], ["Si", 0.125, 0.125, 0.1273], ["Si", 0.375, 0.375, 0.1273], ["Si", 0.125, 0.625, 0.1273], ["Si", 0.375, 0.875, 0.1273], ["Si", 0.625, 0.125, 0.1273], ["Si", 0.875, 0.375, 0.1273], ["Si", 0.625, 0.625, 0.1273], ["Si", 0.875, 0.875, 0.1273], ["Si", 0.0053, 0.9971, 0.0845], ["Si", 0.2507, 0.2472, 0.0841], ["Si", 0.9992, 0.5044, 0.084], ["Si", 0.248, 0.7482, 0.0846], ["Si", 0.4991, 0.0046, 0.0839], ["Si", 0.7539, 0.2442, 0.0855], ["Si", 0.5004, 0.5015, 0.0857], ["Si", 0.7451, 0.7529, 0.0844], ["Si", 0.1313, 0.3802, 0.043], ["Si", 0.3718, 0.122, 0.0391], ["Si", 0.125, 0.8699, 0.0402], ["Si", 0.3772, 0.6274, 0.043], ["Si", 0.6228, 0.3677, 0.0463], ["Si", 0.8868, 0.126, 0.0423], ["Si", 0.6245, 0.8821, 0.0409], ["Si", 0.8643, 0.6256, 0.0415], ["Si", 0.9859, 0.2825, 0.0018], ["Si", 0.2649, 0.9755, 0.9968], ["Si", 0.976, 0.7635, 0.9998], ["Si", 0.2794, 0.4789, 0.0008], ["Si", 0.4886, 0.2673, 0.0008], ["Si", 0.7776, 0.9863, 0.0013], ["Si", 0.479, 0.7724, 0.0007], ["Si", 0.7567, 0.4703, 0.0027], ["Al", 0.5905, 0.8823, 0.7179], ["O", 0.1264, 0.628, 0.433], ["Pr", 0.3041, 0.2674, 0.6181], ["O", 0.5454, 0.7028, 0.9623], ["Al", 0.0597, 0.9572, 0.7305], ["O", 0.2987, 0.7511, 0.8071], ["O", 0.4348, 0.15, 0.8337], ["O", 0.3716, 0.3893, 0.4385], ["O", 0.0584, 0.0515, 0.6821], ["O", 0.4561, 0.0393, 0.5539], ["O", 0.5424, 0.5085, 0.4722], ["Pr", 0.37, 0.9515, 0.7879], ["O", 0.1636, 0.8609, 0.5433], ["Al", 0.0845, 0.7006, 0.6809], ["O", 0.6461, 0.5666, 0.7545], ["O", 0.9502, 0.5135, 0.4699], ["O", 0.6919, 0.5031, 0.5776], ["Pr", 0.4581, 0.5331, 0.9202], ["Pr", 0.0279, 0.4059, 0.6818], ["O", 0.4969, 0.0093, 0.9138], ["O", 0.0029, 0.6943, 0.9556], ["Pr", 0.7636, 0.3854, 0.7712], ["O", 0.434, 0.2505, 0.749], ["O", 0.1871, 0.7716, 0.6483], ["Pr", 0.7532, 0.7037, 0.9295], ["O", 0.6862, 0.5637, 0.668], ["Al", 0.7895, 0.9783, 0.5946], ["O", 0.3956, 0.3828, 0.9886], ["O", 0.6748, 0.261, 0.7112], ["O", 0.1207, 0.364, 0.6207], ["O", 0.1059, 0.1982, 0.8799], ["O", 0.7441, 0.8929, 0.7342], ["O", 0.9345, 0.2942, 0.7402], ["O", 0.3022, 0.0669, 0.6515], ["O", 0.4252, 0.7656, 0.8873], ["O", 0.4996, 0.788, 0.7502], ["O", 0.9398, 0.4169, 0.5433], ["O", 0.2111, 0.0158, 0.7404], ["O", 0.2274, 0.2335, 0.4718], ["Al", 0.2396, 0.7351, 0.521], ["O", 0.1609, 0.3997, 0.8193], ["O", 0.8698, 0.2894, 0.6454], ["O", 0.9043, 0.6647, 0.5411], ["O", 0.7021, 0.4948, 0.9563], ["Pr", 0.7471, 0.3868, 0.8855], ["O", 0.645, 0.2407, 0.5349], ["O", 0.694, 0.8582, 0.8926], ["O", 0.5507, 0.2263, 0.9568], ["O", 0.6754, 0.1673, 0.8805], ["Pr", 0.8197, 0.6904, 0.7269], ["O", 0.3317, 0.3374, 0.8927], ["O", 0.7297, 0.0426, 0.6398], ["O", 0.6135, 0.1371, 0.4363], ["Al", 0.5373, 0.8824, 0.8829], ["O", 0.7205, 0.9811, 0.4974], ["O", 0.0325, 0.2564, 0.9549], ["O", 0.0604, 0.8706, 0.8969], ["O", 0.8738, 0.33, 0.8335], ["Pr", 0.1386, 0.4066, 0.8969], ["O", 0.3961, 0.5559, 0.8494], ["O", 0.2242, 0.2705, 0.7], ["Pr", 0.7755, 0.9535, 0.8088], ["O", 0.0243, 0.7839, 0.8162], ["Pr", 0.6589, 0.3633, 0.6391], ["Al", 0.3112, 0.695, 0.8576], ["Al", 0.0696, 0.9156, 0.8434], ["Al", 0.5678, 0.1701, 0.7383], ["O", 0.1766, 0.6402, 0.8808], ["O", 0.7705, 0.7415, 0.8078], ["O", 0.5291, 0.0307, 0.7149], ["Al", 0.5907, 0.1894, 0.8335], ["Pr", 0.4971, 0.6129, 0.6986], ["O", 0.8716, 0.377, 0.9942], ["Pr", 0.5163, 0.9874, 0.6301], ["Pr", 0.3075, 0.1153, 0.8928], ["O", 0.2599, 0.7916, 0.4692], ["O", 0.6566, 0.1403, 0.7857], ["O", 0.161, 0.59, 0.5231], ["Pr", 0.1306, 0.934, 0.6126], ["O", 0.6751, 0.8674, 0.5786], ["O", 0.1405, 0.5724, 0.7088], ["O", 0.3706, 0.8702, 0.9865], ["Pr", 0.0316, 0.2081, 0.8066], ["Al", 0.0044, 0.5504, 0.5216], ["O", 0.8428, 0.0877, 0.556], ["O", 0.9281, 0.569, 0.7812], ["Pr", 0.5567, 0.8519, 0.5138], ["Al", 0.2127, 0.1074, 0.6948], ["Pr", 0.356, 0.4787, 0.5125], ["O", 0.7459, 0.0549, 0.9571], ["O", 0.3488, 0.484, 0.7507], ["Al", 0.0494, 0.7122, 0.9027], ["O", 0.1658, 0.1298, 0.5714], ["O", 0.8755, 0.8754, 0.9843], ["Al", 0.7453, 0.1325, 0.5124], ["O", 0.6452, 0.5725, 0.8807], ["O", 0.7959, 0.2426, 0.4728], ["Pr", 0.7891, 0.6742, 0.6082], ["O", 0.5501, 0.9019, 0.828], ["O", 0.2433, 0.5242, 0.9546], ["O", 0.9204, 0.6341, 0.8779], ["O", 0.3907, 0.6881, 0.5334], ["Pr", 0.9094, 0.8678, 0.5162], ["O", 0.2081, 0.9946, 0.8355], ["O", 0.2016, 0.0334, 0.9556], ["O", 0.9475, 0.0276, 0.8476], ["Pr", 0.7383, 0.4572, 0.5112], ["Pr", 0.2466, 0.0487, 0.5071], ["Pr", 0.9881, 0.0667, 0.921], ["Al", 0.9079, 0.6731, 0.8235], ["Pr", 0.16, 0.5959, 0.7783], ["O", 0.4456, 0.9836, 0.4672], ["Pr", 0.9831, 0.2522, 0.5804], ["O", 0.0423, 0.0057, 0.4719], ["O", 0.919, 0.8824, 0.5974], ["O", 0.6052, 0.3529, 0.83], ["Pr", 0.3752, 0.3645, 0.8154], ["Pr", 0.5641, 0.6736, 0.8127], ["O", 0.5247, 0.2036, 0.6136], ["Al", 0.6179, 0.1053, 0.9277], ["O", 0.4372, 0.4051, 0.6709], ["O", 0.5727, 0.8083, 0.6697], ["O", 0.7212, 0.7298, 0.4742], ["O", 0.032, 0.8022, 0.7213], ["Al", 0.3586, 0.3564, 0.7161], ["O", 0.9511, 0.033, 0.7614], ["O", 0.9408, 0.6366, 0.6636], ["O", 0.3958, 0.3107, 0.5512], ["Al", 0.5089, 0.1942, 0.5581], ["O", 0.8886, 0.8621, 0.4377], ["Pr", 0.8427, 0.121, 0.6971]]}, "structure_after_r2scan": {"lattice_angstrom": [[10.88, 0.0, 0.0], [0.0, 10.88, 0.0], [0.0, 0.0, 32.059]], "sites_fractional": [["Si", 0.9894, 0.9705, 0.4261], ["Si", 0.266, 0.2772, 0.4253], ["Si", 0.0095, 0.5326, 0.4231], ["Si", 0.2277, 0.7339, 0.4231], ["Si", 0.5073, 0.03, 0.4247], ["Si", 0.7336, 0.2179, 0.4256], ["Si", 0.492, 0.4752, 0.4247], ["Si", 0.7628, 0.7719, 0.4277], ["Si", 0.1176, 0.3789, 0.3846], ["Si", 0.3705, 0.1343, 0.3815], ["Si", 0.1276, 0.8754, 0.3802], ["Si", 0.3821, 0.626, 0.3851], ["Si", 0.6339, 0.3698, 0.3833], ["Si", 0.8784, 0.1159, 0.3845], ["Si", 0.6214, 0.8821, 0.3855], ["Si", 0.8653, 0.6321, 0.3817], ["Si", 0.9991, 0.2484, 0.3413], ["Si", 0.2511, 0.0033, 0.3392], ["Si", 0.9981, 0.7508, 0.3388], ["Si", 0.2507, 0.5008, 0.3412], ["Si", 0.5024, 0.2516, 0.3392], ["Si", 0.7497, 0.9984, 0.3402], ["Si", 0.5023, 0.7523, 0.3412], ["Si", 0.7496, 0.5002, 0.3396], ["Si", 0.125, 0.125, 0.2969], ["Si", 0.375, 0.375, 0.2969], ["Si", 0.125, 0.625, 0.2969], ["Si", 0.375, 0.875, 0.2969], ["Si", 0.625, 0.125, 0.2969], ["Si", 0.875, 0.375, 0.2969], ["Si", 0.625, 0.625, 0.2969], ["Si", 0.875, 0.875, 0.2969], ["Si", 0.0, 0.0, 0.2545], ["Si", 0.25, 0.25, 0.2545], ["Si", 0.0, 0.5, 0.2545], ["Si", 0.25, 0.75, 0.2545], ["Si", 0.5, 0.0, 0.2545], ["Si", 0.75, 0.25, 0.2545], ["Si", 0.5, 0.5, 0.2545], ["Si", 0.75, 0.75, 0.2545], ["Si", 0.125, 0.375, 0.2121], ["Si", 0.375, 0.125, 0.2121], ["Si", 0.125, 0.875, 0.2121], ["Si", 0.375, 0.625, 0.2121], ["Si", 0.625, 0.375, 0.2121], ["Si", 0.875, 0.125, 0.2121], ["Si", 0.625, 0.875, 0.2121], ["Si", 0.875, 0.625, 0.2121], ["Si", 0.0, 0.25, 0.1697], ["Si", 0.25, 0.0, 0.1697], ["Si", 0.0, 0.75, 0.1697], ["Si", 0.25, 0.5, 0.1697], ["Si", 0.5, 0.25, 0.1697], ["Si", 0.75, 0.0, 0.1697], ["Si", 0.5, 0.75, 0.1697], ["Si", 0.75, 0.5, 0.1697], ["Si", 0.125, 0.125, 0.1273], ["Si", 0.375, 0.375, 0.1273], ["Si", 0.125, 0.625, 0.1273], ["Si", 0.375, 0.875, 0.1273], ["Si", 0.625, 0.125, 0.1273], ["Si", 0.875, 0.375, 0.1273], ["Si", 0.625, 0.625, 0.1273], ["Si", 0.875, 0.875, 0.1273], ["Si", 0.0056, 0.9966, 0.0839], ["Si", 0.25, 0.2474, 0.0835], ["Si", 0.9993, 0.5034, 0.0834], ["Si", 0.249, 0.7472, 0.084], ["Si", 0.4992, 0.0042, 0.0834], ["Si", 0.7549, 0.2436, 0.0852], ["Si", 0.5003, 0.501, 0.0853], ["Si", 0.7455, 0.7523, 0.084], ["Si", 0.1302, 0.3792, 0.0414], ["Si", 0.3706, 0.121, 0.0383], ["Si", 0.1252, 0.8684, 0.0392], ["Si", 0.378, 0.6262, 0.0417], ["Si", 0.6223, 0.3659, 0.0461], ["Si", 0.887, 0.1254, 0.0412], ["Si", 0.625, 0.8813, 0.04], ["Si", 0.8625, 0.6233, 0.0406], ["Si", 0.9838, 0.2821, 0.9994], ["Si", 0.2658, 0.9732, 0.9953], ["Si", 0.9748, 0.7608, 0.9989], ["Si", 0.2809, 0.477, 0.9992], ["Si", 0.4897, 0.2654, 0.0], ["Si", 0.7791, 0.9843, 0.9999], ["Si", 0.4808, 0.7718, 0.9992], ["Si", 0.7534, 0.4673, 0.0013], ["Al", 0.5879, 0.878, 0.7172], ["O", 0.1248, 0.6264, 0.4315], ["Pr", 0.3029, 0.2615, 0.6183], ["O", 0.5479, 0.7037, 0.9603], ["Al", 0.0574, 0.9525, 0.7295], ["O", 0.2999, 0.742, 0.8059], ["O", 0.4342, 0.1416, 0.8303], ["O", 0.3679, 0.3894, 0.4382], ["O", 0.0575, 0.0483, 0.6806], ["O", 0.4583, 0.0364, 0.5548], ["O", 0.5451, 0.4986, 0.4721], ["Pr", 0.3694, 0.9426, 0.787], ["O", 0.1695, 0.8577, 0.5441], ["Al", 0.0834, 0.6956, 0.6805], ["O", 0.6456, 0.5596, 0.755], ["O", 0.9476, 0.5125, 0.4689], ["O", 0.6973, 0.4935, 0.5793], ["Pr", 0.463, 0.5348, 0.9197], ["Pr", 0.0297, 0.4022, 0.682], ["O", 0.4964, 0.0037, 0.9128], ["O", 0.998, 0.6901, 0.9543], ["Pr", 0.765, 0.3818, 0.772], ["O", 0.435, 0.2484, 0.7485], ["O", 0.1854, 0.7665, 0.648], ["Pr", 0.7583, 0.6944, 0.9271], ["O", 0.6904, 0.564, 0.6688], ["Al", 0.7905, 0.9745, 0.5955], ["O", 0.3988, 0.3822, 0.9866], ["O", 0.6754, 0.2584, 0.7118], ["O", 0.1211, 0.3617, 0.6204], ["O", 0.1082, 0.1902, 0.8785], ["O", 0.7422, 0.8875, 0.7329], ["O", 0.9362, 0.2911, 0.7392], ["O", 0.302, 0.0611, 0.6501], ["O", 0.4289, 0.7564, 0.8854], ["O", 0.4979, 0.7833, 0.7497], ["O", 0.9432, 0.41, 0.5413], ["O", 0.2106, 0.0084, 0.7391], ["O", 0.2279, 0.226, 0.4704], ["Al", 0.241, 0.7314, 0.5203], ["O", 0.1628, 0.3898, 0.8177], ["O", 0.8692, 0.2851, 0.6453], ["O", 0.9039, 0.6597, 0.5403], ["O", 0.6943, 0.4902, 0.955], ["Pr", 0.742, 0.3757, 0.8851], ["O", 0.645, 0.2398, 0.5347], ["O", 0.6966, 0.8534, 0.8915], ["O", 0.5531, 0.2208, 0.9565], ["O", 0.6729, 0.1611, 0.8795], ["Pr", 0.8193, 0.685, 0.7264], ["O", 0.3377, 0.3269, 0.891], ["O", 0.7292, 0.0376, 0.6404], ["O", 0.6094, 0.1374, 0.436], ["Al", 0.54, 0.8765, 0.8825], ["O", 0.7213, 0.982, 0.4961], ["O", 0.0277, 0.2555, 0.952], ["O", 0.0645, 0.8631, 0.8958], ["O", 0.8748, 0.3266, 0.834], ["Pr", 0.1453, 0.3974, 0.8956], ["O", 0.3983, 0.5487, 0.8484], ["O", 0.2265, 0.2655, 0.6982], ["Pr", 0.7755, 0.947, 0.8076], ["O", 0.0258, 0.7769, 0.8144], ["Pr", 0.6593, 0.3615, 0.6406], ["Al", 0.3117, 0.6867, 0.8565], ["Al", 0.0705, 0.9082, 0.8425], ["Al", 0.5677, 0.1662, 0.7382], ["O", 0.1763, 0.6303, 0.8789], ["O", 0.771, 0.7357, 0.8065], ["O", 0.526, 0.0272, 0.7146], ["Al", 0.5901, 0.1808, 0.8322], ["Pr", 0.5006, 0.6073, 0.7002], ["O", 0.8682, 0.3755, 0.9912], ["Pr", 0.5162, 0.9876, 0.631], ["Pr", 0.3088, 0.1091, 0.8901], ["O", 0.2548, 0.792, 0.4686], ["O", 0.6592, 0.132, 0.7847], ["O", 0.1632, 0.5849, 0.5214], ["Pr", 0.1288, 0.9296, 0.6124], ["O", 0.6804, 0.8619, 0.5775], ["O", 0.1391, 0.5692, 0.7092], ["O", 0.3718, 0.8684, 0.9841], ["Pr", 0.0287, 0.2035, 0.8071], ["Al", 0.0052, 0.5462, 0.5209], ["O", 0.8431, 0.0837, 0.5561], ["O", 0.9264, 0.5622, 0.7799], ["Pr", 0.5559, 0.853, 0.5144], ["Al", 0.2131, 0.1014, 0.694], ["Pr", 0.357, 0.4742, 0.512], ["O", 0.75, 0.0522, 0.9551], ["O", 0.3484, 0.4802, 0.7508], ["Al", 0.0515, 0.7051, 0.902], ["O", 0.1637, 0.127, 0.5715], ["O", 0.8762, 0.8731, 0.9824], ["Al", 0.7459, 0.1316, 0.5126], ["O", 0.6475, 0.5662, 0.8785], ["O", 0.7926, 0.243, 0.4724], ["Pr", 0.7918, 0.6673, 0.6082], ["O", 0.5516, 0.8971, 0.8272], ["O", 0.2443, 0.5194, 0.9525], ["O", 0.9211, 0.6301, 0.8769], ["O", 0.3941, 0.6854, 0.5304], ["Pr", 0.9021, 0.8671, 0.5167], ["O", 0.2093, 0.9872, 0.8344], ["O", 0.2028, 0.0303, 0.9535], ["O", 0.9475, 0.0195, 0.8469], ["Pr", 0.7414, 0.4488, 0.5118], ["Pr", 0.2451, 0.0445, 0.5082], ["Pr", 0.9914, 0.0592, 0.9202], ["Al", 0.9079, 0.6677, 0.8224], ["Pr", 0.1601, 0.585, 0.7791], ["O", 0.4427, 0.9831, 0.4676], ["Pr", 0.9833, 0.2502, 0.5819], ["O", 0.0406, 0.999, 0.4731], ["O", 0.9211, 0.88, 0.5973], ["O", 0.6049, 0.3441, 0.8282], ["Pr", 0.3788, 0.3582, 0.8146], ["Pr", 0.5635, 0.6711, 0.8126], ["O", 0.5257, 0.2038, 0.614], ["Al", 0.6176, 0.0992, 0.9271], ["O", 0.4378, 0.4047, 0.6706], ["O", 0.5641, 0.8051, 0.669], ["O", 0.7156, 0.7337, 0.4741], ["O", 0.024, 0.7993, 0.7192], ["Al", 0.3587, 0.3538, 0.7156], ["O", 0.9497, 0.03, 0.7605], ["O", 0.9415, 0.6265, 0.6628], ["O", 0.3933, 0.3065, 0.5516], ["Al", 0.5097, 0.1935, 0.5589], ["O", 0.8881, 0.8583, 0.4377], ["Pr", 0.8432, 0.1204, 0.6982]]}, "definitions": "The barrier for holes is the channel's valence edge less the insulator's, and that for electrons is the insulator's conduction edge less the channel's. By our own rule, the glass's valence edge passes over one filled level for every 20 anions, which in oxides usually puts it 0.2 to 0.7 eV under the highest, and with nitrogen can put it further. Its conduction edge passes over up to as many empty levels that are spread over fewer than ten atoms.", "run_times": ["r²SCAN and HSE06 on the channel's crystal in our DFT code (8 atoms): 26 s on 16 vCPUs (Intel Xeon).", "melt, quench and vibrations of the glass with PET-MAD, 6 runs (100 atoms): 1,958 to 5,308 s each on 4 vCPUs (AMD EPYC).", "r²SCAN relaxation of the glass in our DFT code, 6 runs (100 atoms): 185 to 759 s each on 16 vCPUs (AMD EPYC, Intel Xeon).", "levels of the glass in our DFT code, once with HSE06 and twice with dielectric-dependent PBE0, 6 runs (100 atoms): 222 to 476 s each on 16 vCPUs (AMD EPYC, Intel Xeon).", "melt and quench of the insulator on the channel with PET-MAD, 10 runs (219 atoms): 736 to 1,455 s each on 16 vCPUs (AMD EPYC, Intel Xeon).", "r²SCAN relaxation of the stack in our DFT code, 10 runs (219 atoms): 156 to 563 s each on 16 vCPUs (AMD EPYC, Intel Xeon)."]}